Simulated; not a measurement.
{"formula": "MnAl", "space_group": "P4/mmm", "property": "dilute substitutional solute", "of": {"solute": "Mg"}, "method": {"name": "r²SCAN supercell, relaxed in a fixed cell and corrected for its strain", "program": "dft", "known_error": "In pure non-magnetic metals, plain r²SCAN missed 22 measured heats of solution by 0.13 eV on average and up to 0.5, 32 changes of volume by 0.6 Å³ and up to 3.8, with transition metals' the worst, and 18 bindings with a vacancy by 0.07 eV and up to 0.2, and all three heats at saturation were 0.3 to 0.7 eV too high; no compound was checked; no magnet was checked in this functional."}, "notes": ["One atom of Mg took the place of one of Mn or Al in an antiferromagnetic supercell of 64 atoms that repeats every 10.6 Å, and the atoms were relaxed in the fixed cell. Each of two unlike sites was calculated.", "No site between the atoms was calculated. Each relaxation kept its starting symmetry, so a lower form with less would have been missed. Zero-point motion and the entropy of vibrations are left out.", "The remaining notes are on the crystal's structure and ground state.", "r²SCAN can give a metal moments that are too large, or that the real one lacks, and can choose the wrong order.", "r²SCAN's large moments on Mn made several metals' volumes over 5% too large in our tests."], "structure": {"cell": {"a": 2.786, "c": 3.578}, "sites": [["Mn", "1a", 0, 0, 0], ["Al", "1d", 0.5, 0.5, 0.5]], "relaxed_in": "r²SCAN", "starting_structure": "a calculated one from the Materials Project"}, "values": {"replaces": "Mn", "heat_of_solution_from_its_element_eV": 0.54, "chemical_potential_of_the_replaced_atom_for_that_heat_from_its_element_eV": -0.49, "heat_of_solution_at_saturation_eV": 0.54, "change_of_volume_Å3_per_solute_atom": 7.6}, "ground_state": {"method": "r²SCAN", "program": "dft", "energy_above_hull_meV_per_atom": 0, "magnetic_order": "antiferromagnetic"}, "notes_on_the_results": {"notes": ["Its heat of solution on Mn is 0.54 eV, counted from hcp Mg (space group P6_3/mmc). That is for the growth of the host that favours the solute most, with a chemical potential, counted from the element at 0 K, of −0.49 eV for Mn, in equilibrium with solid Mn₃Al₅ from Alexandria. It would be 0.67 eV on Al, in the growth that favours each. So those differences aren't site preferences. In a growth in which the host is poorest in Mn, the Mg prefers the site of Mn to that of Al by 0.57 eV. In a growth in which the host is poorest in Al, the Mg prefers the site of Al to that of Mn by 0.31 eV. None of the compounds of Mg that were calculated would form first in that growth, so the heat at saturation is the same. The higher that is, the less dissolves.", "Relaxing moves the nearest atoms: 8 Al by 0.08 Å outwards on average; 4 Mn by under 0.01 Å on average. By the cell's stress and the host's bulk modulus, each atom of Mg would swell the crystal by 7.6 Å³, or 55% of a mean atom's volume. For the fixed cell's strain, 0.01 eV has been taken off its energy there. The Mg itself has next to no moment. The cell has a net moment of 3.27 μB."]}, "run_times": {"this_property": ["Choice of a supercell: 2 s on 16 vCPUs (Intel Xeon).", "r²SCAN single point, 3 runs (4 atoms, 3,072 k-points, spin-polarised): 11 to 13 s each on 4 vCPUs, summing to 36 s.", "r²SCAN single point, 2 runs (64 atoms, 192 k-points, spin-polarised): 2.5 to 3.1 min each on 16 vCPUs (AMD EPYC).", "r²SCAN relaxation in a fixed cell, 4 runs (64 atoms, 16 k-points, spin-polarised): from 41 s to 81 s (both of those: 4 steps) on 16 vCPUs (AMD EPYC), summing to 3.7 min.", "Together these used 2.5 vCPU-hours.", "Its runs, timed or not, include those on the perfect crystal, but not any shared ones behind its elements' energies and its competing phases."]}}